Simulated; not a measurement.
{"formula": "GdZn3As3", "space_group": "P6_3/mmc", "property": "Bader charges", "method": {"name": "r²SCAN, with Bader's analysis of the density", "program": "our DFT code", "known_error": "In our tests on over 100 crystals, our DFT code's and VASP's mean charges of an element differed by 0.01 e in the median, and by about 0.3 e at most, in perchlorates, where our DFT code's match a calculation with all the electrons."}, "notes": ["Sites are numbered by element in the order of the structure's list, and are given only where an element's atoms differ by 0.05 e or more.", "A Bader charge is not an oxidation state: in a salt it's usually smaller, and in an alloy it also counts how the atoms share the space.", "Our own script averages the atoms' charges, and gives any maximum of the density on a bond between two like atoms of a non-metal or metalloid to those atoms.", "The remaining notes are on the crystal's structure and ground state.", "r²SCAN can choose the wrong magnetic order, or give one to a crystal that really has none."], "caution": "The crystal's structure or ground state is in some doubt; see the notes after the results.", "values": {"mean_charges_e": {"Gd": 1.7, "Zn": 0.59, "As": -1.16}, "charges_of_unlike_sites_e": {"As1": -0.87, "As2": -1.3}, "mean_basin_volumes_Å3": {"Gd": 17.7, "Zn": 15.7, "As": 28.6}}, "structure": {"cell": {"a": 4.124, "c": 20.44}, "sites": [["Gd", "2a", 0, 0, 0], ["Zn", "2c", "1/3", "2/3", 0.25], ["Zn", "4f", "1/3", "2/3", 0.6285], ["As", "2d", "1/3", "2/3", 0.75], ["As", "4f", "1/3", "2/3", 0.0848]], "relaxed_in": "r²SCAN", "starting_structure": "a calculated one, made by putting other elements into a structure from the Materials Project or the Crystallography Open Database and relaxing it with the learned potential PET-OMat"}, "ground_state": {"method": "r²SCAN", "program": "our DFT code", "energy_above_hull_meV_per_atom": 0, "magnetic_order": "antiferromagnetic"}, "notes_on_the_results": {"notes": ["The remaining notes are on the crystal's structure and ground state.", "In r²SCAN, a gap as narrow as this crystal's is often half the real one, or less."]}, "run_times": {"this_property": ["Our DFT code, r²SCAN single point with Bader charges (28 atoms, 144 k-points, spin-polarised): 2.9 min on 16 vCPUs (Intel Xeon)."]}}